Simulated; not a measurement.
{"formula": "Mg3ZnS4", "space_group": "P-43m", "property": "second-order optical susceptibility", "method": {"name": "r²SCAN perturbation theory to third order, for the electrons at low frequency with the ions held", "program": "The DFT code, with our own scripts for the figures over directions", "known_error": "In our tests on 17 crystals with gaps over 1.5 eV in r²SCAN, a main entry was typically 15% from the one measured with infrared light and at worst 3 times it, in NaNO₂, and small entries were far rougher."}, "notes": ["The response has local fields but no excitons, and keeps r²SCAN's own gap, which is about 3.6 eV on its k-mesh, though a mesh can miss the band edges.", "d is half of χ⁽²⁾, in Voigt's notation with x, y and z along a, b and c. Symmetry, and Kleinman's at low frequency, gives the entries that aren't listed, and all change sign in the inverted crystal.", "A powder's d is Kurtz and Perry's root mean square over orientations, which ignores phase matching. The largest d is a size, without its sign.", "Miller's ratio is the powder's d over the cube of the mean linear susceptibility.", "A direction in square brackets is a lattice vector's.", "The remaining notes are on the crystal's structure and ground state.", "The gap in r²SCAN is typically 20 to 30% too narrow, by our tests."], "values": {"powder_d_pm_per_V": 1.97, "largest_d_with_pump_and_harmonic_polarised_alike_pm_per_V": 2.69, "light_polarised_for_that_d": "along [111]", "d_pm_per_V": {"d14": 2.33}, "refractive_index": 2.032, "miller_ratio_pm_per_V": 0.064}, "structure": {"cell": {"a": 5.594}, "sites": [["Mg", "3c", 0, 0.5, 0.5], ["Zn", "1a", 0, 0, 0], ["S", "4e", 0.2437, 0.2437, 0.2437]], "relaxed_in": "r²SCAN", "starting_structure": "a calculated one from the Alexandria database"}, "ground_state": {"method": "r²SCAN", "program": "dft", "energy_above_hull_meV_per_atom": 35, "magnetic_order": "none"}, "run_times": {"this_property": ["r²SCAN DFPT Raman tensors and χ⁽²⁾ with their ground state (8 atoms, 3×3×3 k-mesh, 5×5×5 k-mesh for the density and further k-points of its own for the field's response): 24 s on 16 vCPUs (AMD EPYC)."]}}